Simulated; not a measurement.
{"property": "formation energy and charge levels of a defect in a 2D semiconductor or insulator", "host": "monolayer WS₂ (2H) under 2% biaxial compression", "formula": "WS2", "defect": "an adatom of F", "symbol": "F_ad", "series": ["Adatoms on monolayer WS₂ under 2% biaxial compression, with what is put in changing", "F_ad in monolayer WS₂, with the biaxial strain changing"], "method": "Plane-wave PAW DFT in our DFT code, on a free-standing monolayer that repeats only in its plane, with no symmetry and no vibrations. r²SCAN+rVV10 made 87 rough relaxations in a cell of 48 sites at one k-point, from different sites, remade bonds, random moves and net spins, and from the lowest neutral shapes among 120 relaxations in the learned potential PET-MAD and in another. r²SCAN+rVV10 relaxed the lowest few at each charge in the main cell of 108 sites at Γ, and HSE06, which has no dispersion here, relaxed the lowest few of those, and each charge's shape at the next. r²SCAN+rVV10 also tried HSE06's lowest. rev-vdW-DF2 relaxed only r²SCAN+rVV10's lowest, or failing that HSE06's. Each of these three functionals has its own lattice, which is strained and held. Forces were brought under 0.025 eV/Å. The charges from −2 to +2 were tried. The screened hybrid is a single point on HSE06's structure. It is r²SCAN with a share of exact exchange that follows the sheet's calculated screening, from 7% at short range to 100% at long range. Spin–orbit coupling is only in the values that name it, which are single points with any moment along the normal. Each listed charge's lowest state in the main cell was tested by our DFT code's search for lower electronic states. A charged cell is corrected to a lone defect by our own form of the dielectric-slab correction (after Komsa and others, Phys. Rev. X 4, 031044), with r²SCAN+rVV10's static polarisabilities and the far atoms' potentials.", "lab_check_and_known_error": "This kind missed its lab check for levels, sites and ionisation energies, and passed it for the type of doping. The levels were measured by tunnelling in Mo and W dichalcogenides on substrates, while these sheets are free, and are themselves uncertain by 0.1 to 0.35 eV. With spin–orbit shifts added, HSE06's one-electron levels missed 21 measured depths by 0.30 eV on average (14% of the gap, against a mark of 10%), mostly by being shallower, and ordered 87% of clearly different pairs rightly. Its charge transition levels missed 12 by 0.29 eV (15%), the screened hybrid's by 0.27 (14%), and both ordered only 55% rightly. HSE06 had the measured type of doping in 24 of 26 cases, and the site, shape or spin in 10 of 14, some of them measured on thicker crystals, and two hosts' ionisation energies missed by 3% on average. Before doubtful measurements were set aside those were 25 of 29, 10 of 15 and, for three hosts, 6%. No formation energy was checked against a measurement. In r²SCAN+rVV10, and mostly in Mo and W dichalcogenides, a cell about twice as large moved formation energies and levels by 0.02 eV on average (under 1% of the mean energy or gap), though a shallow carrier's can move by 0.2. In that functional VASP repeated 49 formation energies to 0.02 eV on average (0.7% of their mean size), and 99 levels to under 0.01 eV (0.3% of the gap). In 59 cases from across this kind, a search with three times the starts found an HSE06 state that was over 0.1 eV lower (4% of a typical gap) at 10 of 195 charges, by up to 0.85 eV, though at none in a Mo or W dichalcogenide.", "definitions": "A defect counts as named while its guests stay near their sites and no other atom leaves its own by most of a bond. Other defects of the same atoms, such as swaps, weren't searched in full. Charge transition levels are thermodynamic, between the lowest shapes and spins found at each charge, and include the weakly screened energy of charging a sheet in vacuum. Of the band gaps, only the screened hybrid's and G₀W₀'s have that energy too, so a level just beyond another method's edge (a negative depth) can be inside a free sheet's gap. The screened hybrid's depths can be a few tenths of an eV too large, as its gap is mostly wider than G₀W₀'s and lacks spin–orbit coupling. A substrate or a dielectric would narrow the gap, and make donors and acceptors shallower. A carrier spreads over the cell if its mean weight on the outer half of the atoms is over 60% of that on all. A charge that is only such a carrier isn't counted, and a method that doesn't hold a charge has no value for its levels. A defect that is positive at mid-gap acts as a donor, and one that is negative as an acceptor, while a neutral one may still be a deep trap. There two charges are given where a level lies within 0.1 eV, and a neutral defect's spread carrier counts as given up. The screening length is 2π times the in-plane polarisability. One-electron levels are Kohn–Sham eigenvalues above that method's valence band, aligned by the far atoms with no charge correction. They're among the ten bands on either side of the last filled one, less those that spread over the cell. Without spin or spin–orbit coupling each holds two electrons. HSE06's solid reservoirs have r²SCAN+rVV10's cells, which are scaled to its own minimum unless they hold layers, chains or molecules. In a limit that is rich in one of the host's elements, the monolayer sets the other's, and no further compound is considered. A method in which the monolayer is unstable against its elements has no such limits. Heights count from the bent sheet, and nearest atoms are in Å from the defect's middle, with z along the normal. Moments are Hirshfeld's. A small v is a vacancy.", "notes": ["At the charge +2, r²SCAN+rVV10 didn't hold a further hole at the defect.", "At the charge -2, r²SCAN+rVV10 didn't hold a further electron at the defect."], "host_values": {"lattice_constants_Å": {"HSE06": [3.096], "r²SCAN+rVV10": [3.107], "rev-vdW-DF2": [3.11]}, "bonds_in_HSE06_Å": {"W–S": [2.39]}, "band_gap_eV": {"HSE06": 2.55, "screened hybrid": 3.12, "r²SCAN+rVV10": 2.11, "rev-vdW-DF2": 1.87, "r²SCAN+rVV10 with spin–orbit coupling": 1.76}, "valence_band_from_the_vacuum_eV": {"HSE06": -6.03, "screened hybrid": -6.36, "r²SCAN+rVV10": -5.87, "rev-vdW-DF2": -5.84, "r²SCAN+rVV10 with spin–orbit coupling": -5.65}, "static_screening_length_in_r²SCAN+rVV10_Å": 36.9, "formation_energy_eV_per_formula_unit": {"HSE06": -2.7, "r²SCAN+rVV10": -2.5, "rev-vdW-DF2": -2.45}}, "formation_energy_when_neutral_eV": {"from F₂ gas": {"HSE06": -0.16, "r²SCAN+rVV10": -0.44, "rev-vdW-DF2": -0.47}}, "energy_released_as_the_free_neutral_atom_joins_the_sheet_eV": {"HSE06": 0.94, "r²SCAN+rVV10": 1.3, "rev-vdW-DF2": 1.65}, "charge_with_the_Fermi_level_at_mid_gap": {"HSE06": "0 or -1", "screened hybrid": "0 or -1", "r²SCAN+rVV10": "0 or -1", "rev-vdW-DF2": "-1"}, "charges_stable_within_the_gap": {"HSE06": [1, 0, -1], "screened hybrid": [1, 0, -1]}, "charge_transition_levels": [{"transition": "(+1/0)", "from_the_vacuum_eV": {"HSE06": -5.51, "screened hybrid": -5.61, "r²SCAN+rVV10": -5.61, "rev-vdW-DF2": -5.74, "r²SCAN+rVV10 with spin–orbit coupling": -5.61}, "above_the_valence_band_eV": {"HSE06": 0.52, "screened hybrid": 0.75, "r²SCAN+rVV10": 0.25, "rev-vdW-DF2": 0.11, "r²SCAN+rVV10 with spin–orbit coupling": 0.04}, "below_the_conduction_band_eV": {"HSE06": 2.03, "screened hybrid": 2.38, "r²SCAN+rVV10": 1.85, "rev-vdW-DF2": 1.77, "r²SCAN+rVV10 with spin–orbit coupling": 1.72}}, {"transition": "(0/-1)", "from_the_vacuum_eV": {"HSE06": -4.83, "screened hybrid": -4.87, "r²SCAN+rVV10": -4.89, "rev-vdW-DF2": -5.07, "r²SCAN+rVV10 with spin–orbit coupling": -4.89}, "above_the_valence_band_eV": {"HSE06": 1.2, "screened hybrid": 1.49, "r²SCAN+rVV10": 0.97, "rev-vdW-DF2": 0.78, "r²SCAN+rVV10 with spin–orbit coupling": 0.76}, "below_the_conduction_band_eV": {"HSE06": 1.35, "screened hybrid": 1.64, "r²SCAN+rVV10": 1.13, "rev-vdW-DF2": 1.1, "r²SCAN+rVV10 with spin–orbit coupling": 1.0}}], "agreement_of_the_methods": "HSE06, r²SCAN+rVV10 and rev-vdW-DF2 agree on the sign of the formation energy from the elements, and span 0.31 eV, or 66% of the largest. HSE06, screened hybrid, r²SCAN+rVV10 and rev-vdW-DF2 agree on its charge at mid-gap, though a level lies close to there. From the vacuum, the 4 functionals' (+1/0) levels span 0.23 eV, or 9% of HSE06's gap. From the vacuum, the 4 functionals' (0/-1) levels span 0.24 eV, or 9% of HSE06's gap.", "states": [{"charge": 1, "method": "HSE06", "net_spin_μB": 0, "structure": "One F lies 1.41 Å beyond the sheet's outer plane of atoms, in line with a site of S along the normal, with 1 S at 1.58 Å.", "Bader_charges_e": ["F -0.67"], "one_electron_levels_in_the_gap_eV": {"HSE06": ["1.63: empty, 54% on S, 33% on W, 12% on F"], "r²SCAN+rVV10 with spin–orbit coupling": ["0.87 (×2): empty"]}, "charge_correction_eV": 0.82, "nearest_atoms": ["F 0.00 0.00 2.99", "S 0.00 0.01 1.41", "S 1.56 -2.69 1.59", "S -1.57 -2.69 1.59", "S 3.12 0.00 1.59", "S -3.12 0.00 1.59", "S 1.55 2.72 1.59", "S -1.56 2.72 1.59", "W 0.00 -1.83 0.00", "W 1.59 0.93 0.00", "W -1.59 0.93 0.00"]}, {"charge": 0, "method": "HSE06", "net_spin_μB": 1, "structure": "One F lies 1.75 Å beyond the sheet's outer plane of atoms, leaning from its nearest atom, with 1 S at 1.87 Å.", "largest_moments_μB": ["F 0.35", "S 0.29", "W 0.13"], "Bader_charges_e": ["F -0.53"], "one_electron_levels_in_the_gap_eV": {"HSE06": ["1.49: down, empty, 45% on S, 31% on W, 24% on F"], "r²SCAN+rVV10 with spin–orbit coupling": ["0.73: empty"]}, "nearest_atoms": ["F 0.00 0.00 3.34", "S -0.51 0.29 1.56", "S 2.59 0.30 1.59", "S 1.04 -2.39 1.59", "S 1.03 2.99 1.59", "S -2.07 -2.39 1.59", "W 1.03 1.19 0.01", "W -0.52 -1.49 0.01"]}, {"charge": -1, "method": "HSE06", "net_spin_μB": 0, "structure": "One F lies 1.74 Å beyond the sheet's outer plane of atoms, in a hollow, with 3 S at 2.48 Å. No covalent bond's length joins the F to the sheet.", "Bader_charges_e": ["F -0.77"], "one_electron_levels_in_the_gap_eV": {"HSE06": ["0.15: filled, 57% on W, 30% on S, 13% on F"], "r²SCAN+rVV10 with spin–orbit coupling": ["0.13 (×2): filled"]}, "charge_correction_eV": 0.98, "nearest_atoms": ["F 0.00 0.00 3.32", "S 0.00 -1.77 1.59", "S 1.54 0.89 1.59", "S -1.54 0.89 1.59", "W -1.54 -0.89 0.01", "W 1.54 -0.89 0.01", "W 0.00 1.78 0.01"]}], "lowest_neutral_shapes_of_the_search": [{"method": "r²SCAN+rVV10, roughly, in the small cell", "above_the_lowest_eV": 0.0, "net_spin_μB": 1, "structure": "One F lies 1.74 Å beyond the sheet's outer plane of atoms, leaning from its nearest atom, with 1 S at 1.88 Å."}, {"method": "r²SCAN+rVV10, roughly, in the small cell", "above_the_lowest_eV": 0.02, "net_spin_μB": 1, "structure": "One F lies 1.81 Å beyond the sheet's outer plane of atoms, leaning from its nearest atom, with 1 S at 1.88 Å."}], "run_times": ["r²SCAN+rVV10 single point in our DFT code (48 atoms): 15 s on 4 vCPUs (AMD EPYC).", "r²SCAN+rVV10 rough relaxations of the search, up to eight in turn, in our DFT code, 16 runs (49 atoms): 88 to 19,729 s each on 4 vCPUs (AMD EPYC, Intel Xeon).", "relaxations with a learned potential, and not DFT (49 atoms): 8 s on one shared H100.", "relaxations with the learned potential PET-MAD, and not DFT (49 atoms): 120 s on 16 vCPUs (Intel Xeon).", "r²SCAN+rVV10 single point in our DFT code, 5 runs (108 to 109 atoms): 52 to 105 s each on 16 vCPUs (AMD EPYC 9755, Intel Xeon).", "r²SCAN+rVV10 relaxation in our DFT code, 7 runs (109 atoms): 47 to 251 s each on 16 vCPUs (AMD EPYC, AMD EPYC 9755, Intel Xeon).", "HSE06 single point in our DFT code (108 atoms): 150 s on 16 vCPUs (AMD EPYC).", "HSE06 relaxation in our DFT code, 7 runs (109 atoms): 11 to 32 s each on one H100.", "HSE06 search for a lower electronic state in our DFT code, 3 runs (109 atoms): 31 to 55 s each on one H100.", "r²SCAN+rVV10 search for a lower electronic state in our DFT code, 3 runs (109 atoms): 241 to 268 s each on 16 vCPUs (AMD EPYC 9755).", "screened hybrid single point in our DFT code (108 atoms): 30 s on one H100.", "screened hybrid single point with a search for a lower electronic state in our DFT code, 3 runs (109 atoms): 35 to 77 s each on one H100.", "rev-vdW-DF2 single point in our DFT code (108 atoms): 76 s on 16 vCPUs (Intel Xeon).", "rev-vdW-DF2 relaxation with a search for a lower electronic state in our DFT code, 3 runs (109 atoms): 88 to 260 s each on 16 vCPUs (AMD EPYC 9755, Intel Xeon Platinum 8488C).", "r²SCAN+rVV10 spin–orbit single point in our DFT code (108 atoms): 12 s on one H100.", "r²SCAN+rVV10 spin–orbit single point with a search for a lower electronic state in our DFT code, 3 runs (109 atoms): 20 to 27 s each on one H100."]}